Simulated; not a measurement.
{"formula": "BiAsO4", "space_group": "P2_1/c", "property": "shifts of the vibrations at Γ with pressure", "method": {"name": "harmonic modes at Γ, from force constants by perturbation theory in r²SCAN, in cells with 2% less and more volume, with the shape and atoms relaxed", "program": "The DFT code, with our own scripts for the modes and their slopes", "known_error": "In our tests on 14 insulators without moments, half of 62 measured slopes, all under 10 cm⁻¹ per GPa, were met within 0.4, and nine in ten within 1.1."}, "notes": ["A Grüneisen parameter is −d ln ν/d ln V, and a slope is that times the frequency over the bulk modulus, both at zero pressure and 0 K.", "Under 50 cm⁻¹ neither a Grüneisen parameter nor a slope counts as a value, since a small error in the forces can change them much.", "In our tests, two codes' Grüneisen parameters differed by up to 0.15 for lines above 170 cm⁻¹, and mostly by up to 0.4 for those from 90 to 150, and none under 90 was compared. For a line near 90 cm⁻¹ that pressure softens fast, they were −5.9 and −4.4.", "Polar modes are taken at their transverse frequencies.", "The cell's angles change too, so the axes' changes needn't add up to the volume's.", "The vibrations are calculated without spin–orbit coupling, which can shift them with such heavy atoms.", "The remaining notes are on the crystal's structure and ground state.", "With spin–orbit coupling a gap in r²SCAN is usually too narrow, so it needn't be nearer the real one than the gap without."], "values": {"highest_mode_slope_cm-1_per_GPa": 4.7, "highest_mode_gruneisen_parameter": 0.46, "least_gruneisen_parameter_of_modes_from_50_cm-1": null, "modes": [{"frequency_cm-1": 50, "symmetry": "Ag", "allowed_in": "Raman", "gruneisen_parameter": null, "slope_cm-1_per_GPa": null, "kinetic_energy_and_motion": "Bi 94%"}, {"frequency_cm-1": 56, "symmetry": "Au", "allowed_in": "infrared", "gruneisen_parameter": 2.8, "slope_cm-1_per_GPa": 1.9, "kinetic_energy_and_motion": "Bi 92%"}, {"frequency_cm-1": 58, "symmetry": "Bu", "allowed_in": "infrared", "gruneisen_parameter": null, "slope_cm-1_per_GPa": null, "kinetic_energy_and_motion": "Bi 47%, As 27%, O 26%"}, {"frequency_cm-1": 64, "symmetry": "Bg", "allowed_in": "Raman", "gruneisen_parameter": 2.8, "slope_cm-1_per_GPa": 2.2, "kinetic_energy_and_motion": "Bi 95%"}, {"frequency_cm-1": 72, "symmetry": "Ag", "allowed_in": "Raman", "gruneisen_parameter": 1.0, "slope_cm-1_per_GPa": 0.8, "kinetic_energy_and_motion": "Bi 95%"}, {"frequency_cm-1": 75, "symmetry": "Au", "allowed_in": "infrared", "gruneisen_parameter": 1.9, "slope_cm-1_per_GPa": 1.7, "kinetic_energy_and_motion": "Bi 86%"}, {"frequency_cm-1": 77, "symmetry": "Bg", "allowed_in": "Raman", "gruneisen_parameter": -1.0, "slope_cm-1_per_GPa": -0.9, "kinetic_energy_and_motion": "Bi 63%, O 30%"}, {"frequency_cm-1": 89, "symmetry": "Ag", "allowed_in": "Raman", "gruneisen_parameter": 0.3, "slope_cm-1_per_GPa": 0.3, "kinetic_energy_and_motion": "Bi 74%"}, {"frequency_cm-1": 92, "symmetry": "Bu", "allowed_in": "infrared", "gruneisen_parameter": -0.5, "slope_cm-1_per_GPa": -0.5, "kinetic_energy_and_motion": "Bi 74%"}, {"frequency_cm-1": 93, "symmetry": "Bg", "allowed_in": "Raman", "gruneisen_parameter": 0.9, "slope_cm-1_per_GPa": 1.0, "kinetic_energy_and_motion": "Bi 88%"}, {"frequency_cm-1": 109, "symmetry": "Au", "allowed_in": "infrared", "gruneisen_parameter": null, "slope_cm-1_per_GPa": null, "kinetic_energy_and_motion": "Bi 41%, O 36%, As 23%; stretches Bi–O"}, {"frequency_cm-1": 111, "symmetry": "Bg", "allowed_in": "Raman", "gruneisen_parameter": -0.3, "slope_cm-1_per_GPa": -0.4, "kinetic_energy_and_motion": "O 56%, Bi 24%, As 20%"}, {"frequency_cm-1": 123, "symmetry": "Ag", "allowed_in": "Raman", "gruneisen_parameter": 1.7, "slope_cm-1_per_GPa": 2.6, "kinetic_energy_and_motion": "As 44%, O 43%; shifts AsO₄ groups"}, {"frequency_cm-1": 124, "symmetry": "Au", "allowed_in": "infrared", "gruneisen_parameter": 0.9, "slope_cm-1_per_GPa": 1.3, "kinetic_energy_and_motion": "O 53%, As 46%; shifts AsO₄ groups"}, {"frequency_cm-1": 131, "symmetry": "Ag", "allowed_in": "Raman", "gruneisen_parameter": 0.8, "slope_cm-1_per_GPa": 1.2, "kinetic_energy_and_motion": "As 47%, O 40%; shifts AsO₄ groups"}, {"frequency_cm-1": 132, "symmetry": "Bu", "allowed_in": "infrared", "gruneisen_parameter": 1.8, "slope_cm-1_per_GPa": 2.8, "kinetic_energy_and_motion": "O 53%, As 25%, Bi 22%"}, {"frequency_cm-1": 141, "symmetry": "Bu", "allowed_in": "infrared", "gruneisen_parameter": 1.9, "slope_cm-1_per_GPa": 3.2, "kinetic_energy_and_motion": "O 41%, As 35%, Bi 24%; shifts AsO₄ groups"}, {"frequency_cm-1": 144, "symmetry": "Bg", "allowed_in": "Raman", "gruneisen_parameter": 2.9, "slope_cm-1_per_GPa": 5.1, "kinetic_energy_and_motion": "O 63%, As 31%"}, {"frequency_cm-1": 146, "symmetry": "Au", "allowed_in": "infrared", "gruneisen_parameter": 1.4, "slope_cm-1_per_GPa": 2.4, "kinetic_energy_and_motion": "O 57%, As 39%; shifts AsO₄ groups"}, {"frequency_cm-1": 156, "symmetry": "Ag", "allowed_in": "Raman", "gruneisen_parameter": null, "slope_cm-1_per_GPa": null, "kinetic_energy_and_motion": "O 60%, As 35%; shifts AsO₄ groups"}, {"frequency_cm-1": 160, "symmetry": "Bu", "allowed_in": "infrared", "gruneisen_parameter": 0.6, "slope_cm-1_per_GPa": 1.1, "kinetic_energy_and_motion": "O 82%; turns AsO₄ groups"}, {"frequency_cm-1": 160, "symmetry": "Bg", "allowed_in": "Raman", "gruneisen_parameter": 0.8, "slope_cm-1_per_GPa": 1.6, "kinetic_energy_and_motion": "O 57%, As 35%; shifts AsO₄ groups"}, {"frequency_cm-1": 169, "symmetry": "Ag", "allowed_in": "Raman", "gruneisen_parameter": 0.3, "slope_cm-1_per_GPa": 0.7, "kinetic_energy_and_motion": "O 95%; turns AsO₄ groups"}, {"frequency_cm-1": 183, "symmetry": "Bg", "allowed_in": "Raman", "gruneisen_parameter": 0.82, "slope_cm-1_per_GPa": 1.8, "kinetic_energy_and_motion": "O 60%, As 34%; shifts AsO₄ groups"}, {"frequency_cm-1": 191, "symmetry": "Bg", "allowed_in": "Raman", "gruneisen_parameter": 1.56, "slope_cm-1_per_GPa": 3.6, "kinetic_energy_and_motion": "O 67%, As 32%"}, {"frequency_cm-1": 197, "symmetry": "Bu", "allowed_in": "infrared", "gruneisen_parameter": -0.41, "slope_cm-1_per_GPa": -1.0, "kinetic_energy_and_motion": "O 95%; turns AsO₄ groups"}, {"frequency_cm-1": 198, "symmetry": "Au", "allowed_in": "infrared", "gruneisen_parameter": 0.71, "slope_cm-1_per_GPa": 1.7, "kinetic_energy_and_motion": "O 95%; turns AsO₄ groups"}, {"frequency_cm-1": 210, "symmetry": "Au", "allowed_in": "infrared", "gruneisen_parameter": 0.54, "slope_cm-1_per_GPa": 1.4, "kinetic_energy_and_motion": "O 81%; turns AsO₄ groups"}, {"frequency_cm-1": 224, "symmetry": "Ag", "allowed_in": "Raman", "gruneisen_parameter": -0.54, "slope_cm-1_per_GPa": -1.4, "kinetic_energy_and_motion": "O 80%, As 18%; turns AsO₄ groups"}, {"frequency_cm-1": 226, "symmetry": "Bu", "allowed_in": "infrared", "gruneisen_parameter": 0.51, "slope_cm-1_per_GPa": 1.4, "kinetic_energy_and_motion": "O 97%; turns AsO₄ groups"}, {"frequency_cm-1": 245, "symmetry": "Au", "allowed_in": "infrared", "gruneisen_parameter": 1.23, "slope_cm-1_per_GPa": 3.6, "kinetic_energy_and_motion": "O 90%; turns AsO₄ groups"}, {"frequency_cm-1": 246, "symmetry": "Bg", "allowed_in": "Raman", "gruneisen_parameter": 0.62, "slope_cm-1_per_GPa": 1.8, "kinetic_energy_and_motion": "O 85%; turns AsO₄ groups"}, {"frequency_cm-1": 274, "symmetry": "Ag", "allowed_in": "Raman", "gruneisen_parameter": 1.1, "slope_cm-1_per_GPa": 3.6, "kinetic_energy_and_motion": "O 99%; turns AsO₄ groups"}, {"frequency_cm-1": 281, "symmetry": "Au", "allowed_in": "infrared", "gruneisen_parameter": 0.14, "slope_cm-1_per_GPa": 0.5, "kinetic_energy_and_motion": "O 89%; bends AsO₄ groups"}, {"frequency_cm-1": 314, "symmetry": "Bu", "allowed_in": "infrared", "gruneisen_parameter": 0.79, "slope_cm-1_per_GPa": 3.0, "kinetic_energy_and_motion": "O 91%; bends AsO₄ groups"}, {"frequency_cm-1": 326, "symmetry": "Ag", "allowed_in": "Raman", "gruneisen_parameter": 0.45, "slope_cm-1_per_GPa": 1.8, "kinetic_energy_and_motion": "O 79%, As 20%; bends AsO₄ groups"}, {"frequency_cm-1": 326, "symmetry": "Bg", "allowed_in": "Raman", "gruneisen_parameter": 0.6, "slope_cm-1_per_GPa": 2.4, "kinetic_energy_and_motion": "O 98%; bends AsO₄ groups"}, {"frequency_cm-1": 327, "symmetry": "Au", "allowed_in": "infrared", "gruneisen_parameter": 0.18, "slope_cm-1_per_GPa": 0.7, "kinetic_energy_and_motion": "O 74%, As 25%; bends AsO₄ groups"}, {"frequency_cm-1": 341, "symmetry": "Ag", "allowed_in": "Raman", "gruneisen_parameter": 0.7, "slope_cm-1_per_GPa": 2.9, "kinetic_energy_and_motion": "O 95%; bends AsO₄ groups"}, {"frequency_cm-1": 352, "symmetry": "Bu", "allowed_in": "infrared", "gruneisen_parameter": 0.6, "slope_cm-1_per_GPa": 2.5, "kinetic_energy_and_motion": "O 77%, As 23%; bends AsO₄ groups"}, {"frequency_cm-1": 380, "symmetry": "Bg", "allowed_in": "Raman", "gruneisen_parameter": 0.6, "slope_cm-1_per_GPa": 2.8, "kinetic_energy_and_motion": "O 77%, As 22%; bends AsO₄ groups"}, {"frequency_cm-1": 381, "symmetry": "Ag", "allowed_in": "Raman", "gruneisen_parameter": 0.14, "slope_cm-1_per_GPa": 0.6, "kinetic_energy_and_motion": "O 76%, As 23%; bends AsO₄ groups"}, {"frequency_cm-1": 385, "symmetry": "Au", "allowed_in": "infrared", "gruneisen_parameter": 0.08, "slope_cm-1_per_GPa": 0.4, "kinetic_energy_and_motion": "O 79%, As 20%; bends AsO₄ groups"}, {"frequency_cm-1": 393, "symmetry": "Bu", "allowed_in": "infrared", "gruneisen_parameter": 0.23, "slope_cm-1_per_GPa": 1.1, "kinetic_energy_and_motion": "O 78%, As 22%; bends AsO₄ groups"}, {"frequency_cm-1": 403, "symmetry": "Ag", "allowed_in": "Raman", "gruneisen_parameter": 0.49, "slope_cm-1_per_GPa": 2.4, "kinetic_energy_and_motion": "O 88%; bends AsO₄ groups"}, {"frequency_cm-1": 408, "symmetry": "Bg", "allowed_in": "Raman", "gruneisen_parameter": 0.16, "slope_cm-1_per_GPa": 0.8, "kinetic_energy_and_motion": "O 83%, As 16%; bends AsO₄ groups"}, {"frequency_cm-1": 414, "symmetry": "Bu", "allowed_in": "infrared", "gruneisen_parameter": 0.44, "slope_cm-1_per_GPa": 2.2, "kinetic_energy_and_motion": "O 74%, As 25%; bends AsO₄ groups"}, {"frequency_cm-1": 420, "symmetry": "Au", "allowed_in": "infrared", "gruneisen_parameter": 0.33, "slope_cm-1_per_GPa": 1.6, "kinetic_energy_and_motion": "O 89%; bends AsO₄ groups"}, {"frequency_cm-1": 436, "symmetry": "Bg", "allowed_in": "Raman", "gruneisen_parameter": 0.39, "slope_cm-1_per_GPa": 2.0, "kinetic_energy_and_motion": "O 86%; bends AsO₄ groups"}, {"frequency_cm-1": 441, "symmetry": "Ag", "allowed_in": "Raman", "gruneisen_parameter": 0.22, "slope_cm-1_per_GPa": 1.2, "kinetic_energy_and_motion": "O 82%, As 17%; bends AsO₄ groups"}, {"frequency_cm-1": 455, "symmetry": "Bu", "allowed_in": "infrared", "gruneisen_parameter": 0.34, "slope_cm-1_per_GPa": 1.9, "kinetic_energy_and_motion": "O 92%; bends AsO₄ groups"}, {"frequency_cm-1": 466, "symmetry": "Bg", "allowed_in": "Raman", "gruneisen_parameter": 0.52, "slope_cm-1_per_GPa": 2.9, "kinetic_energy_and_motion": "O 90%; bends AsO₄ groups"}, {"frequency_cm-1": 471, "symmetry": "Au", "allowed_in": "infrared", "gruneisen_parameter": 0.58, "slope_cm-1_per_GPa": 3.3, "kinetic_energy_and_motion": "O 85%; bends AsO₄ groups"}, {"frequency_cm-1": 734, "symmetry": "Au", "allowed_in": "infrared", "gruneisen_parameter": 0.7, "slope_cm-1_per_GPa": 6.2, "kinetic_energy_and_motion": "O 81%, As 19%; stretches As–O antisymmetrically"}, {"frequency_cm-1": 740, "symmetry": "Bu", "allowed_in": "infrared", "gruneisen_parameter": 0.77, "slope_cm-1_per_GPa": 6.9, "kinetic_energy_and_motion": "O 85%; stretches As–O antisymmetrically"}, {"frequency_cm-1": 763, "symmetry": "Ag", "allowed_in": "Raman", "gruneisen_parameter": 0.71, "slope_cm-1_per_GPa": 6.6, "kinetic_energy_and_motion": "O 85%; stretches As–O antisymmetrically"}, {"frequency_cm-1": 781, "symmetry": "Bg", "allowed_in": "Raman", "gruneisen_parameter": 0.64, "slope_cm-1_per_GPa": 6.0, "kinetic_energy_and_motion": "O 82%, As 18%; stretches As–O antisymmetrically"}, {"frequency_cm-1": 781, "symmetry": "Bu", "allowed_in": "infrared", "gruneisen_parameter": 0.49, "slope_cm-1_per_GPa": 4.6, "kinetic_energy_and_motion": "O 81%, As 19%; stretches As–O antisymmetrically"}, {"frequency_cm-1": 783, "symmetry": "Au", "allowed_in": "infrared", "gruneisen_parameter": 0.68, "slope_cm-1_per_GPa": 6.4, "kinetic_energy_and_motion": "O 81%, As 19%; stretches As–O antisymmetrically"}, {"frequency_cm-1": 790, "symmetry": "Ag", "allowed_in": "Raman", "gruneisen_parameter": 0.7, "slope_cm-1_per_GPa": 6.7, "kinetic_energy_and_motion": "O 83%, As 17%; stretches As–O antisymmetrically"}, {"frequency_cm-1": 810, "symmetry": "Bg", "allowed_in": "Raman", "gruneisen_parameter": 0.26, "slope_cm-1_per_GPa": 2.5, "kinetic_energy_and_motion": "O 83%, As 17%; stretches As–O antisymmetrically"}, {"frequency_cm-1": 820, "symmetry": "Au", "allowed_in": "infrared", "gruneisen_parameter": 0.4, "slope_cm-1_per_GPa": 3.9, "kinetic_energy_and_motion": "O 99%; stretches As–O symmetrically"}, {"frequency_cm-1": 822, "symmetry": "Bu", "allowed_in": "infrared", "gruneisen_parameter": 0.4, "slope_cm-1_per_GPa": 4.0, "kinetic_energy_and_motion": "O 99%; stretches As–O symmetrically"}, {"frequency_cm-1": 823, "symmetry": "Ag", "allowed_in": "Raman", "gruneisen_parameter": 0.43, "slope_cm-1_per_GPa": 4.2, "kinetic_energy_and_motion": "O 80%, As 20%; stretches As–O antisymmetrically"}, {"frequency_cm-1": 825, "symmetry": "Bg", "allowed_in": "Raman", "gruneisen_parameter": 0.77, "slope_cm-1_per_GPa": 7.7, "kinetic_energy_and_motion": "O 85%; stretches As–O antisymmetrically"}, {"frequency_cm-1": 835, "symmetry": "Bu", "allowed_in": "infrared", "gruneisen_parameter": 0.45, "slope_cm-1_per_GPa": 4.5, "kinetic_energy_and_motion": "O 80%, As 20%; stretches As–O antisymmetrically"}, {"frequency_cm-1": 838, "symmetry": "Ag", "allowed_in": "Raman", "gruneisen_parameter": 0.49, "slope_cm-1_per_GPa": 5.0, "kinetic_energy_and_motion": "O 98%; stretches As–O symmetrically"}, {"frequency_cm-1": 838, "symmetry": "Bg", "allowed_in": "Raman", "gruneisen_parameter": 0.43, "slope_cm-1_per_GPa": 4.4, "kinetic_energy_and_motion": "O 91%; stretches As–O"}, {"frequency_cm-1": 845, "symmetry": "Au", "allowed_in": "infrared", "gruneisen_parameter": 0.46, "slope_cm-1_per_GPa": 4.7, "kinetic_energy_and_motion": "O 80%, As 19%; stretches As–O antisymmetrically"}], "bulk_modulus_GPa": 83, "percent_change_of_axes_for_1_percent_of_volume": {"a": 0.19, "b": 0.55, "c": 0.1}}, "structure": {"cell": {"a": 6.744, "b": 7.206, "c": 8.301, "beta": 126.66}, "sites": [["Bi", "4e", 0.1971, 0.1323, 0.2824], ["As", "4e", 0.3137, 0.6636, 0.202], ["O", "4e", 0.1347, 0.6433, 0.6124], ["O", "4e", 0.1629, 0.5035, 0.2372], ["O", "4e", 0.3599, 0.6018, 0.0267], ["O", "4e", 0.3878, 0.2076, 0.1084]], "relaxed_in": "r²SCAN", "starting_structure": "a measured one from the Crystallography Open Database"}, "ground_state": {"method": "r²SCAN", "program": "dft", "energy_above_hull_meV_per_atom": 0, "magnetic_order": "none"}, "notes_on_the_results": {"notes": ["The lines at 58, 109 and 156 cm⁻¹ move too unevenly on the two sides to have a single slope. Squeezing and stretching give Grüneisen parameters of 6.37 and 3.07 at 58 cm⁻¹; 1.20 and −1.40 at 109 cm⁻¹; 1.59 and 0.59 at 156 cm⁻¹. Any other figure for such a line is the mean of the two sides', and counts as no value.", "A separate calculation of its harmonic spectrum, by frozen waves, found no imaginary mode at its own wavevectors.", "The remaining notes are on the crystal's structure and ground state.", "Without spin–orbit coupling, a wide gap in r²SCAN of an oxide of Bi is typically within about 10% of the measured edge of absorption."]}, "run_times": {"this_property": ["r²SCAN relaxation in a fixed cell, 9 runs (24 atoms, 126 k-points): from 30 s (6 steps) to 46 s (7 steps) on 16 vCPUs (AMD EPYC), summing to 5.8 min.", "r²SCAN DFPT Γ-point phonons with their ground state, 3 runs (24 atoms, 36 k-points): 46 to 48 s each on 16 vCPUs, summing to 2.4 min.", "Together these used 2.2 vCPU-hours."]}}